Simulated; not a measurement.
{"formula": "Zn4SeS3", "space_group": "P-43m", "property": "barrier to an atom's migration", "of": {"atom": "S", "mechanism": "interstitial", "path": "the easiest"}, "method": {"name": "HSE06 in a supercell, on paths from nudged elastic bands in the learned potential PET-MAD", "program": "The DFT code, with UPET 0.3.1 and ASE 3.30 for the paths", "known_error": "In our tests on 21 barriers of charged defects in insulators, nearly all of them vacancies, HSE06 missed the measured one by 0.16 eV on average and was too low in 17, where r²SCAN missed by 0.13 eV; none of those defects was neutral."}, "notes": ["The barrier is the least energy, above the lowest form of one isolated interstitial, at which the hops that were found join into an endless path. The energy to make the interstitial, its binding to other defects, and zero-point motion are left out.", "The supercell has 64 atoms and repeats every 10.9 Å, with the crystal's lattice held. The supercell is neutral, but its interstitial may pass charge to the crystal's bands, and a real one may be charged. The lattice is r²SCAN's, and HSE06's own could give another barrier.", "The potential's own values, the hops' lengths, the neighbours at the saddle and the size corrections come from structures that the learned potential PET-MAD relaxed and DFT didn't. The potential was trained on r²SCAN.", "Each energy has its own size correction, for the strain between the defect and its periodic copies, which the potential finds in a cell of 256 atoms.", "HSE06 samples the supercell's whole zone with one special k-point.", "For such a defect a potential can be much farther from DFT than for a simple ion in a salt.", "Fixed settings of the search for hops, unless a run says otherwise: BFGS relaxes the defect's forms to 0.015 eV/Å or for 150 steps, whichever comes first. A band starts with 5 to 9 images between its ends, and has springs of 1 eV/Å² and the improved tangent. FIRE moves it to 0.3 eV/Å or for 25 steps, and then, with its top image climbing and looser limits for the others, to 0.04 eV/Å or for 80 steps. A band that passes a resting place is split there. A top image that hasn't settled is then moved on its own, by BFGS. A hop is given up if its ends relax to other places, if over 0.12 eV/Å is left on its top image, or if an atom jumps over 2.2 Å between images. In a larger cell BFGS relaxes each form and saddle to 0.01 eV/Å or for 110 steps, with a saddle kept from moving along its band. Any band still running 120 minutes into the search is stopped, and so is any relaxation at 180 minutes.", "Fixed settings of DFT's correction of a hop: it takes up to 10 quasi-Newton steps, which start from the potential's force constants and move no atom over 0.2 Å. They end once the next is predicted to change the energy by under 0.02 eV, or 0.06 after the last that is allowed, and that change is added. A saddle whose first forces reach 0.15 eV/Å (rms) is also tested by a step off it, if any step is left. HSE06 takes its own such steps after the semilocal functional's, from that one's geometry and force constants wherever it has settled the cell.", "The remaining notes are on the crystal's structure and ground state.", "The gap in r²SCAN is typically 20 to 30% too narrow, by our tests."], "caution": "Some of these results are doubtful; see the notes after them.", "structure": {"cell": {"a": 5.459}, "sites": [["Zn", "4e", 0.2563, 0.2563, 0.2563], ["Se", "1a", 0, 0, 0], ["S", "3c", 0, 0.5, 0.5]], "relaxed_in": "r²SCAN", "starting_structure": "an ordered model of a disordered alloy, made by putting other elements into a structure from the Materials Project or the Crystallography Open Database and relaxing it with the learned potential PET-OMat"}, "values": {"barrier_eV": 0.62, "hops_calculated_in_DFT": [{"between": "form A and form A", "atoms_move_by_Å": [2.04, 1.06, 1.05], "saddle_above_the_lowest_form_eV": 0.62}, {"between": "form A and form A", "atoms_move_by_Å": [2.06, 1.05, 1.05], "saddle_above_the_lowest_form_eV": 0.62}, {"between": "form A and form A", "atoms_move_by_Å": [2.08, 1.05, 1.05], "saddle_above_the_lowest_form_eV": 0.82}], "neighbours_of_the_atom_that_moves_farthest": {"at_the_limiting_saddle": "1 Zn at 2.16 Å and 2 S at 2.36 Å", "nearest_other_atom_there": "Zn at 2.94 Å", "nearest_Zn_there_had_they_not_moved": "1.49 Å"}, "size_correction_in_the_barrier_eV": 0.03, "by_the_learned_potential_alone": {"barrier_eV": 0.62, "energies_along_the_limiting_hop_without_size_correction_eV": [0.0, 0.15, 0.45, 0.59, 0.44, 0.15, 0.01], "limiting_hop_bows_by_Å": 0.4}}, "ground_state": {"method": "r²SCAN", "program": "dft", "energy_above_hull_meV_per_atom": 8, "magnetic_order": "none"}, "notes_on_the_results": {"notes": ["As the potential relaxes it, without DFT, the interstitial can rest in several forms. Form A is a pair of S atoms 2.03 Å apart, in place of one on a site of S. Form B, which is 0.30 eV higher, is a pair of S atoms 2.12 Å apart, in place of one on a site of S. Form C, which is 0.60 eV higher, is at (0.06, 0.15, 0.85), with 2 Zn at 2.21 to 2.59 Å and 1 Se at 2.24 Å (1 atom of Se has moved 1.1 Å).", "For the lowest interstitial, the limiting saddle and the other saddles, DFT's energy is that of a structure which the potential relaxed and DFT didn't, since DFT's forces on it were already small. The path that was followed crosses the crystal along ⟨110⟩. With other hops, which only the potential followed here and puts no higher than the limiting one, a path crosses the crystal in all three directions.", "For comparison, r²SCAN by the DFT code puts the limiting saddle 0.57 eV above the same form of the interstitial, with the same correction for the cell's size, where HSE06 has 0.62. The semilocal functional's forces were already small for the interstitial and the saddle, which it left as the potential had relaxed them.", "The interstitial and the saddle were both started with a spin, and ended with none.", "On the interstitial and the saddle as the potential had relaxed them, HSE06 found forces of 0.08 and 0.07 eV/Å (rms), so small that the gain from relaxing was only estimated.", "In the supercell the potential has 0.59 eV for the saddle that limits its own easiest path, and on the same structures, with no atom moved, a second potential, PET-OMat, has 0.55 eV.", "The search follows a limited number of forms and hops, and can miss a lower path. Of 14 candidate hops, 8 were followed to a saddle."]}, "run_times": {"this_property": ["HSE06 single point, 5 runs: from 7 s (8 atoms, 32 k-points) to 2.4 min (65 atoms, 1 k-point, spin-polarised) on 16 vCPUs (AMD EPYC), summing to 8.7 min.", "r²SCAN single point, 5 runs: from 11 s (8 atoms, 32 k-points) to 83 s (65 atoms, 1 k-point, spin-polarised) on 4 vCPUs, summing to 4.0 min.", "The learned potential PET-MAD, relaxations and nudged elastic bands for an interstitial's hops (65 atoms, at least 8 paths, minima and saddles relaxed again with 257 atoms): 7.1 min on 16 vCPUs (AMD EPYC).", "The learned potential PET-MAD, finite-difference Hessian to precondition DFT's steps, 4 runs (65 atoms): 56 to 72 s each on 4 vCPUs (AMD EPYC), summing to 4.2 min.", "Together these used 4.8 vCPU-hours."]}}